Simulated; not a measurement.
{"formula": "FeVO4", "space_group": "P2/c", "property": "magnetic ordering temperature, exchange couplings and magnons", "method": {"name": "r²SCAN linear response, with a classical Monte Carlo", "program": "The DFT code and UppASD 6.0.2"}, "notes": ["The spins are turned slightly, with all the electrons free to relax, and the energy is mapped on E = −Σ J e·e over pairs of unit vectors, so a positive J favours parallel spins.", "The magnons are from linear spin-wave theory without anisotropy.", "The response leaves out the U with which the crystal was relaxed.", "The Curie–Weiss temperature is much rougher than an ordering temperature, and can have the wrong sign where couplings compete.", "A coupling's neighbours are the number of such pairs that an atom of its first site has, on average.", "With the same couplings, quantum spins S would have mean-field and Curie–Weiss temperatures (S + 1)/S times as large as these classical ones.", "An element's sites are numbered as they come in the structure.", "The remaining notes are on the crystal's structure and ground state.", "In our tests on oxides, the gap in r²SCAN with a U missed measured ones by 0.5 eV on average, and was about as often too wide as too narrow.", "r²SCAN+U can choose the wrong magnetic order, or give one to a crystal that really has none."], "caution": "The crystal's structure or ground state is in some doubt; see the notes after the results.", "values": {"neel_temperature_K": 130, "mean_field_temperature_K": 161, "curie_weiss_temperature_K": -173, "model_keeps_the_order": true, "magnon_bandwidth_meV": 23, "fastest_magnon_speed_km_per_s": 12, "slowest_magnon_speed_km_per_s": 5.4, "mean_spins_with_what_they_induce_μB": {"Fe": 4.93}, "chief_couplings": [{"pair": "Fe–Fe", "distance_Å": 3.13, "neighbours": 2, "spins": "parallel", "J_meV": 3.61}, {"pair": "Fe–Fe", "distance_Å": 4.5, "neighbours": 2, "spins": "opposed", "J_meV": -2.78}, {"pair": "Fe–Fe", "distance_Å": 4.8, "neighbours": 2, "spins": "parallel", "J_meV": -3.37}, {"pair": "Fe–Fe", "distance_Å": 5.46, "neighbours": 2, "spins": "opposed", "J_meV": -4.04}, {"pair": "Fe–Fe", "distance_Å": 5.51, "neighbours": 2, "spins": "opposed", "J_meV": -2.24}, {"pair": "Fe–Fe", "distance_Å": 5.51, "neighbours": 2, "spins": "parallel", "J_meV": -0.02}, {"pair": "Fe–Fe", "distance_Å": 6.21, "neighbours": 2, "spins": "opposed", "J_meV": -6.75}]}, "measured": ["Measured on FeVO4 (P-1): Néel temperature 22 K (for Fe, of the Fe moments, by heat capacity and magnetic susceptibility, on a polycrystal).", "Measured on FeVO4 (P-1): Néel temperature 22 K (Mössbauer)."], "structure": {"cell": {"a": 4.504, "b": 5.512, "c": 4.796, "beta": 90.55}, "sites": [["Fe", "2e", 0, 0.1818, 0.25], ["V", "2f", 0.5, 0.6808, 0.25], ["O", "4g", 0.242, 0.124, 0.597], ["O", "4g", 0.28, 0.389, 0.0636]], "relaxed_in": "r²SCAN+U (U = 2.5 eV on Fe and 1 eV on V)", "starting_structure": "a calculated one from the Open Quantum Materials Database"}, "ground_state": {"method": "r²SCAN+U", "program": "dft", "energy_above_hull_meV_per_atom": 31, "magnetic_order": "antiferromagnetic"}, "notes_on_the_results": {"notes": ["In this calculation it is an insulator. The moments on O1 (0.14 μB) and O2 (0.12 μB) count as induced, and not as spins. Induced moments are by Hirshfeld's partitioning.", "All of one atom's couplings add up to: Fe +41.7 meV. In such a sum each counts as positive where it favours this order. The model fades them out between 7 and 14 Å, and each sum is of the faded ones, though the chief couplings are given whole. In the model, parallel spins lie 43 meV per spin above this order, with the structure held.", "In the model this order is stable against every small turn, so no spiral, canting or other order lies lower.", "The response is on a k-mesh of 72 points, with a smearing of 0.05 eV.", "For Cr, Mn, Fe and Ni, r²SCAN's couplings are usually too strong (judging by Alaei et al., arXiv:2504.15764). Classical spins order too low, which partly hides that in the temperature.", "The remaining notes are on the crystal's structure and ground state.", "Another structure of this formula, a measured one (COD 1525160) in space group P-1, lies 30 meV per atom below the crystal."]}, "run_times": {"this_property": ["r²SCAN single point (24 atoms, 72 k-points, spin-polarised, light settings): 11 s on 16 vCPUs (AMD EPYC).", "r²SCAN single point with exchange couplings (24 atoms, 72 k-points, spin-polarised): 1.8 min on 16 vCPUs (Intel Xeon).", "UppASD, classical Heisenberg Monte Carlo temperature scan with the model's ground state and spin waves (4 spins and 368 couplings per cell, supercells of some thousands of spins): 96 s on 2 vCPUs (AMD EPYC).", "Together these used 34 vCPU-minutes."]}}